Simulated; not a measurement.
{"formula": "RbSH·H2O", "space_group": "Cmc2_1", "property": "electric field gradients and quadrupole couplings", "method": {"name": "r²SCAN+rVV10", "program": "dft", "known_error": "In our tests on 74 crystals, 83 quadrupole couplings of various elements lay typically 10% from the measured ones, and within 25% four times in five, though small ones can be far off."}, "notes": ["The gradients are for atoms at rest. Vzz is the tensor's principal value of largest size. A coupling is the size of eQVzz/h, for the isotope's tabulated quadrupole moment Q (Stone, IAEA, INDC(NDS)-0833, 2021). A site's number counts its element's sites in the structure's order.", "Our tests had no ²H. Where water or a CH₃, NH₃ or NH₄ group turns, a measured coupling is an average, and can be far smaller.", "The remaining notes are on the crystal's structure and ground state.", "The gap in r²SCAN+rVV10 is typically 20 to 30% too narrow, by our tests."], "caution": "Some of these results are doubtful; see the notes after them.", "values": {"sites": {"Rb": {"Vzz_1e21_V_per_m2": 1.22, "asymmetry": 0.87, "Vzz_axis": "at 83° to the line to its nearest atom, an H", "isotope": "87Rb", "quadrupole_coupling_size_MHz": 3.93, "highest_NQR_line_MHz": 2.2}, "O": {"Vzz_1e21_V_per_m2": -12.6, "asymmetry": 0.82, "isotope": "17O", "quadrupole_coupling_size_MHz": 7.79, "highest_NQR_line_MHz": 2.12}, "H1": {"Vzz_1e21_V_per_m2": 2.26, "asymmetry": 0.04, "isotope": "2H", "quadrupole_coupling_size_MHz": 0.156, "highest_NQR_line_MHz": 0.119}, "H2": {"Vzz_1e21_V_per_m2": 3.19, "asymmetry": 0.14, "isotope": "2H", "quadrupole_coupling_size_MHz": 0.22, "highest_NQR_line_MHz": 0.173}, "S": {"Vzz_1e21_V_per_m2": 17.5, "asymmetry": 0.07, "isotope": "33S", "quadrupole_coupling_size_MHz": 29.4, "highest_NQR_line_MHz": 14.7}}}, "structure": {"cell": {"a": 4.852, "b": 11.721, "c": 6.735}, "sites": [["Rb", "4a", 0, 0.1498, 0], ["O", "4a", 0, 0.1925, 0.4404], ["H", "4a", 0, 0.4294, 0.2984], ["H", "8b", 0.158, 0.1471, 0.4893], ["S", "4a", 0, 0.45, 0.1021]], "relaxed_in": "r²SCAN+rVV10", "starting_structure": "a calculated one, made by putting other elements into a structure from the Materials Project or the Crystallography Open Database and relaxing it with the learned potential PET-OMat"}, "ground_state": {"method": "r²SCAN+rVV10", "program": "dft", "energy_above_hull_meV_per_atom": 14, "magnetic_order": "none"}, "notes_on_the_results": {"notes": ["Where the asymmetry is near 1, Vzz's sign and axis say little.", "The remaining notes are on the crystal's structure and ground state.", "The crystal's relaxation moved far from the starting structure."]}, "run_times": {"this_property": ["r²SCAN+rVV10 single point with electric field gradients (12 atoms, 240 k-points): 27 s on 4 vCPUs (Intel Xeon)."]}}